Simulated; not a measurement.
{"material": "amorphous SiO₂/largely crystalline HfO₂ with an oxide layer of 75% Ba and 25% Pb", "family": "dipole layers between amorphous silica and largely crystalline hafnia", "design": {"dopant": "Pb", "codopant": "Ba", "share": 75}, "added_cations_1e14_per_cm2": {"Ba": 5.44, "Pb": 1.81}, "method": "Learned potentials made this structure. NEP89 quenched the two films, and PET-MAD relaxed them, and then, with every mass set to 25 u, melted the middle of the stack at 5000 K, held it at 3200 K for 4.5 ps, cooled it to 1400 K in 9 ps and then to 100 K, and relaxed it. r²SCAN at 500 eV (PAW, Γ point, dipole correction) then relaxed it for up to 12 steps, towards 0.12 eV/Å. Atoms tagged 0 stayed where the potentials put them, and those tagged 2 moved as one body. The undoped stacks' and crystalline oxides' values were calculated beforehand in the DFT code, with the same PAW files. A threshold shift is the vacuum step of a blank, which is the same stack with a layer of HfO₂, less this stack's.", "check_against_measurements": "This method missed its check: for six elements, differences between mean shifts were 0.32 V off, where 0.25 was allowed and predicting no change gives 0.44. That supports a large change's direction, and not its size. The other quantities are unchecked. No measured shift was compared for Ba. No measured shift was compared for Pb.", "limits": "There is no silicon channel, gate metal or fixed charge, and the layer was put at the interface by hand. The potentials have no explicit long-range electrostatics. PET-MAD's energies favour large dipoles more than r²SCAN's do, so it probably exaggerates differences between layers. The slab's free faces can set its gap. The melt's height is fixed by an assumed volume for each oxide, which the added thickness mostly repeats.", "note": "This is one small glass. Its step scatters from glass to glass by 0.6 to 1.2 V, depending on the layer, so only the mean of many is a prediction. A state's shares are as the DFT code divides it among the atoms, and another division would give other shares.", "zero_of_the_shifts": "The blank only adds HfO₂ to HfO₂, which should shift nothing, yet its vacuum step lies 0.26 ± 0.05 V from that of the stack with no layer, for an unknown cause. So the zero of these shifts is unsure by about that much, and those from the blank were mostly more negative than the measured ones.", "threshold_shift_of_all_cells_V": {"mean": -1.368, "standard_error": 0.085, "cells": 128, "mean_from_the_stack_with_no_layer": -1.103}, "r2SCAN": {"vacuum_step_hafnia_less_silica_eV": -0.2, "slab_gap_eV": 3.943, "highest_filled_state_shares": {"Si": 0.0, "O": 0.71, "Hf": 0.06, "Ba": 0.0, "Pb": 0.22}, "lowest_empty_state_shares": {"Si": 0.1, "O": 0.59, "Hf": 0.19, "Ba": 0.09, "Pb": 0.03}, "threshold_shift_V": -2.104, "largest_force_left_eV_per_angstrom": 0.069, "dopants": {"Ba": {"effective_coordination_number": 5.75, "oxygen_bond_angstrom": 2.712, "share_of_its_oxygens_on_Si": 0.4, "share_of_its_oxygens_on_Hf": 0.73}, "Pb": {"effective_coordination_number": 4.37, "oxygen_bond_angstrom": 2.433, "share_of_its_oxygens_on_Si": 0.3, "share_of_its_oxygens_on_Hf": 0.7}}, "Si_O_Si_bridges": 42, "oxygens_on_one_Si": 12, "O_O_bonds": 0}, "structure_from_the_learned_potentials": {"cell_angstrom": [10.5, 10.5, 30.0], "elements": "Si O Si Si Si O O Si O O Si O O O O O Si O Si O O O O Si O Si Si O O O O Si O O O Si Si Si O O O Si Si Si Si O Si O O O O O O Si O O Si O O O O O O O O O Si O O Si O O Hf Hf O O O O Hf O Hf O O O O O O O Hf O O O O Hf Hf O O O Hf Hf O O Hf Hf O O O Hf O O O O O O O Hf Hf O Hf O O O O O O O O Hf O Hf O Hf Hf O O Hf O Hf O Hf O Hf Hf O Ba Pb O Ba O Pb Ba O Ba Ba Ba O O O O O", "tags": "0001010000011000011101010110001101000011101101101010110000110100111010112122212111221112112122221221222122112211222122111122111212112112212211111111111111111111", "positions_angstrom": [[4.517, 4.554, 6.3], [3.075, 4.313, 6.993], [4.161, 9.939, 6.317], [7.557, 9.092, 12.44], [8.043, 7.101, 6.382], [4.165, 4.212, 13.962], [4.951, 3.144, 5.643], [3.866, 0.668, 8.798], [1.1, 3.578, 8.66], [8.564, 9.489, 8.748], [5.426, 1.963, 6.66], [8.918, 0.699, 10.716], [1.811, 5.351, 13.185], [9.339, 2.092, 8.388], [1.422, 2.11, 6.552], [8.844, 5.83, 5.786], [1.598, 0.598, 7.133], [2.621, 0.894, 14.38], [2.616, 3.999, 13.673], [8.452, 8.646, 11.174], [9.036, 8.365, 6.444], [1.939, 0.128, 12.02], [6.899, 2.22, 7.226], [0.551, 7.608, 15.153], [2.257, 0.732, 8.611], [2.8, 1.249, 12.793], [9.218, 9.698, 10.222], [7.51, 6.721, 7.88], [4.508, 1.939, 8.014], [8.569, 0.456, 6.491], [2.92, 9.101, 10.113], [1.695, 9.293, 11.082], [5.689, 4.797, 7.406], [3.789, 6.86, 12.347], [2.621, 10.382, 6.097], [6.006, 6.187, 8.179], [9.541, 4.578, 6.501], [8.461, 1.982, 7.006], [3.63, 1.871, 16.553], [5.614, 6.071, 9.708], [0.298, 9.476, 10.257], [9.264, 9.726, 7.281], [2.323, 6.929, 12.94], [8.204, 1.037, 14.025], [1.624, 3.633, 7.107], [7.22, 5.193, 14.541], [5.606, 0.936, 11.47], [5.227, 0.574, 5.845], [6.31, 10.026, 11.881], [0.638, 4.596, 6.242], [8.782, 2.141, 12.913], [5.017, 7.252, 7.458], [0.275, 8.948, 16.112], [2.279, 1.834, 15.678], [9.304, 4.631, 8.135], [4.519, 5.859, 5.308], [5.155, 7.275, 5.831], [0.322, 10.137, 7.326], [8.453, 10.024, 13.441], [2.31, 2.785, 12.573], [6.736, 7.377, 5.448], [4.432, 1.233, 12.582], [4.384, 8.617, 5.41], [4.37, 9.854, 7.956], [9.706, 7.283, 14.34], [9.348, 3.31, 10.547], [8.463, 2.105, 11.319], [8.979, 3.137, 5.985], [1.986, 7.686, 14.368], [10.008, 3.449, 9.02], [1.435, 7.838, 11.872], [6.779, 2.107, 11.224], [3.731, 2.961, 23.171], [6.358, 8.959, 17.503], [8.974, 1.55, 22.686], [3.733, 1.589, 24.646], [1.984, 4.079, 22.869], [5.883, 0.296, 16.71], [0.232, 2.964, 23.167], [6.197, 4.349, 18.144], [5.405, 3.985, 19.992], [1.735, 3.899, 18.822], [5.48, 1.55, 22.685], [3.729, 6.849, 24.616], [10.213, 9.568, 18.771], [1.256, 7.224, 18.749], [5.579, 9.915, 19.343], [1.986, 9.336, 22.857], [5.442, 7.113, 20.534], [4.235, 5.605, 19.836], [7.232, 4.41, 24.69], [0.215, 2.756, 20.969], [3.728, 4.407, 24.692], [0.235, 8.219, 23.138], [5.48, 5.557, 24.255], [8.98, 4.076, 22.875], [8.956, 7.217, 19.374], [3.737, 9.645, 24.676], [8.984, 0.294, 24.263], [10.119, 7.696, 17.734], [5.479, 4.077, 22.879], [0.234, 4.409, 24.684], [7.234, 8.216, 23.142], [4.246, 0.519, 18.006], [0.231, 6.849, 24.609], [5.477, 6.804, 22.663], [3.776, 3.09, 21.035], [7.635, 5.682, 18.678], [5.489, 9.334, 22.86], [1.984, 6.809, 22.659], [0.166, 8.376, 21.119], [6.192, 7.928, 15.812], [7.229, 1.591, 24.647], [0.236, 9.647, 24.676], [0.234, 1.59, 24.636], [8.956, 8.999, 20.398], [3.736, 8.216, 23.139], [7.229, 6.849, 24.618], [7.802, 6.922, 14.999], [5.327, 1.928, 19.244], [6.744, 5.437, 20.528], [7.034, 7.796, 13.216], [8.976, 6.805, 22.66], [7.238, 9.646, 24.681], [8.589, 6.332, 16.927], [3.986, 9.121, 17.443], [7.148, 8.334, 21.055], [1.983, 5.557, 24.248], [0.746, 6.479, 16.326], [7.229, 2.963, 23.172], [8.986, 4.25, 19.215], [6.137, 0.785, 20.664], [8.981, 5.557, 24.25], [6.167, 7.24, 18.602], [8.073, 0.415, 20.304], [5.487, 0.295, 24.264], [1.987, 1.553, 22.684], [8.945, 2.41, 20.073], [8.984, 9.334, 22.858], [1.987, 0.295, 24.261], [7.07, 2.745, 20.951], [2.094, 2.559, 20.116], [9.811, 0.237, 17.005], [3.856, 8.16, 21.057], [10.384, 3.893, 16.821], [5.146, 9.949, 14.669], [9.365, 1.729, 18.268], [3.169, 6.801, 9.64], [2.608, 0.963, 19.141], [2.033, 9.12, 19.95], [5.925, 3.179, 15.721], [1.924, 3.361, 15.083], [0.522, 5.678, 20.639], [5.886, 5.466, 12.271], [3.34, 6.547, 17.409], [6.618, 1.232, 14.165], [1.012, 1.323, 16.51], [8.314, 9.233, 17.218], [8.965, 1.228, 15.432], [4.66, 0.781, 10.184]]}, "structure_after_r2SCAN": {"cell_angstrom": [10.5, 10.5, 30.0], "elements": "Si O Si Si Si O O Si O O Si O O O O O Si O Si O O O O Si O Si Si O O O O Si O O O Si Si Si O O O Si Si Si Si O Si O O O O O O Si O O Si O O O O O O O O O Si O O Si O O Hf Hf O O O O Hf O Hf O O O O O O O Hf O O O O Hf Hf O O O Hf Hf O O Hf Hf O O O Hf O O O O O O O Hf Hf O Hf O O O O O O O O Hf O Hf O Hf Hf O O Hf O Hf O Hf O Hf Hf O Ba Pb O Ba O Pb Ba O Ba Ba Ba O O O O O", "tags": "0001010000011000011101010110001101000011101101101010110000110100111010112122212111221112112122221221222122112211222122111122111212112112212211111111111111111111", "positions_angstrom": [[4.517, 4.554, 6.3], [3.075, 4.313, 6.993], [4.161, 9.939, 6.317], [7.57, 9.364, 12.528], [8.043, 7.101, 6.382], [4.265, 4.545, 13.949], [4.951, 3.144, 5.643], [3.866, 0.668, 8.798], [1.1, 3.578, 8.66], [8.564, 9.489, 8.748], [5.426, 1.963, 6.66], [8.795, 0.838, 10.68], [1.912, 5.748, 13.231], [9.339, 2.092, 8.388], [1.422, 2.11, 6.552], [8.844, 5.83, 5.786], [1.598, 0.598, 7.133], [2.652, 1.316, 14.416], [2.705, 4.38, 13.686], [8.461, 8.854, 11.271], [9.036, 8.365, 6.444], [1.892, 0.501, 12.053], [6.899, 2.22, 7.226], [0.632, 8.091, 15.246], [2.257, 0.732, 8.611], [2.798, 1.613, 12.812], [9.189, 9.847, 10.229], [7.51, 6.721, 7.88], [4.508, 1.939, 8.014], [8.569, 0.456, 6.491], [2.954, 9.47, 10.191], [1.694, 9.642, 11.129], [5.689, 4.797, 7.406], [3.873, 7.271, 12.421], [2.621, 10.382, 6.097], [6.006, 6.187, 8.179], [9.541, 4.578, 6.501], [8.461, 1.982, 7.006], [3.695, 2.33, 16.599], [5.639, 6.122, 9.718], [0.289, 9.742, 10.291], [9.264, 9.726, 7.281], [2.398, 7.328, 13.008], [8.214, 1.349, 14.089], [1.624, 3.633, 7.107], [7.25, 5.642, 14.783], [5.596, 1.136, 11.461], [5.227, 0.574, 5.845], [6.311, 10.264, 11.966], [0.638, 4.596, 6.242], [8.812, 2.338, 12.891], [5.017, 7.252, 7.458], [0.319, 9.453, 16.166], [2.353, 2.284, 15.708], [9.304, 4.631, 8.135], [4.519, 5.859, 5.308], [5.155, 7.275, 5.831], [0.322, 10.137, 7.326], [8.424, 10.309, 13.549], [2.365, 3.17, 12.584], [6.736, 7.377, 5.448], [4.406, 1.506, 12.522], [4.384, 8.617, 5.41], [4.37, 9.854, 7.956], [9.787, 7.688, 14.461], [9.362, 3.398, 10.531], [8.43, 2.254, 11.32], [8.979, 3.137, 5.985], [2.039, 8.132, 14.401], [10.008, 3.449, 9.02], [1.492, 8.187, 11.914], [6.761, 2.314, 11.23], [3.902, 3.634, 23.318], [6.481, 9.567, 17.667], [9.146, 2.223, 22.833], [3.904, 2.262, 24.792], [2.155, 4.752, 23.016], [5.956, 0.876, 16.836], [0.404, 3.638, 23.313], [6.318, 4.966, 18.28], [5.571, 4.609, 20.15], [1.946, 4.526, 18.975], [5.651, 2.224, 22.832], [3.9, 7.522, 24.763], [10.417, 10.144, 18.851], [1.41, 7.775, 18.916], [5.75, 10.55, 19.487], [2.157, 10.009, 23.004], [5.617, 7.756, 20.694], [4.41, 6.24, 20.026], [7.403, 5.082, 24.836], [0.36, 3.404, 21.099], [3.899, 5.08, 24.838], [0.406, 8.892, 23.284], [5.651, 6.23, 24.402], [9.151, 4.749, 23.021], [9.119, 7.808, 19.507], [3.909, 10.318, 24.822], [9.156, 0.968, 24.41], [10.304, 8.256, 17.87], [5.651, 4.75, 23.026], [0.405, 5.082, 24.831], [7.406, 8.889, 23.288], [4.351, 1.116, 18.173], [0.402, 7.522, 24.756], [5.648, 7.477, 22.81], [3.948, 3.731, 21.189], [7.773, 6.287, 18.802], [5.66, 10.007, 23.007], [2.155, 7.482, 22.806], [0.311, 9.04, 21.254], [6.361, 8.54, 15.949], [7.4, 2.264, 24.794], [0.407, 10.32, 24.822], [0.405, 2.263, 24.783], [9.116, 9.619, 20.485], [3.907, 8.89, 23.286], [7.4, 7.522, 24.765], [7.881, 7.381, 15.147], [5.464, 2.542, 19.393], [6.921, 6.063, 20.666], [7.073, 8.073, 13.322], [9.147, 7.478, 22.807], [7.409, 10.319, 24.827], [8.729, 6.917, 17.06], [4.061, 9.711, 17.702], [7.318, 8.989, 21.194], [2.154, 6.23, 24.395], [0.906, 7.027, 16.463], [7.4, 3.636, 23.319], [9.142, 4.859, 19.326], [6.31, 1.416, 20.813], [9.152, 6.23, 24.397], [6.31, 7.845, 18.743], [8.248, 1.05, 20.43], [5.658, 0.968, 24.411], [2.159, 2.226, 22.831], [9.105, 3.029, 20.193], [9.155, 10.007, 23.005], [2.158, 0.968, 24.408], [7.239, 3.376, 21.076], [2.255, 3.2, 20.305], [9.904, 0.801, 17.128], [4.045, 8.833, 21.202], [10.626, 4.477, 17.026], [5.174, 10.426, 14.844], [9.51, 2.331, 18.374], [3.312, 7.154, 9.78], [2.731, 1.614, 19.304], [2.21, 9.721, 20.074], [6.036, 3.603, 15.877], [2.008, 3.796, 15.099], [0.59, 6.325, 20.841], [5.987, 5.804, 12.408], [3.5, 7.044, 17.662], [6.638, 1.625, 14.224], [1.087, 1.833, 16.566], [8.414, 9.843, 17.489], [8.986, 1.581, 15.481], [4.748, 0.861, 10.137]]}, "run_times": ["melt and quench of 2 cells with the learned potential PET-MAD, 64 runs (160 atoms): 2,989 to 5,808 s each on 4 vCPUs (AMD EPYC, Intel Xeon).", "r²SCAN relaxation, 128 runs (160 atoms): 133 to 1,210 s each on 16 vCPUs (AMD EPYC, Intel Xeon).", "HSE06 single point, 4 runs (160 atoms): 426 to 1,100 s each on 16 vCPUs (AMD EPYC, Intel Xeon)."]}